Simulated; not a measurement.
{"formula": "Hg2BeTe3", "space_group": "Cmc2_1", "property": "point defect", "of": {"defect": "I on Te's site", "site": ["Te", "8b", 0.1506, 0.1866, 0.391]}, "method": {"name": "HSE06 supercell at one k-point, with the atoms held where r²SCAN+rVV10 left them after a search in PBEsol, and corrected for its size", "program": "VASP 6.6.1, with our DFT code for the band gap and the permittivities, and pydefect 0.10.1 for the correction", "known_error": "Twenty donors' levels were 0.13 eV from measured ones on average, but the eight deeper than 0.1 eV were 0.3 off and the worst 1.2."}, "notes": ["Charges from +1 to −1 were calculated, in a supercell of 48 atoms whose images lie 10.5 Å apart. There, at one mean-value k-point, away from Γ, VASP relaxed twelve defect structures with PBEsol, and then, with r²SCAN+rVV10, the best at each charge that the defect held. A relaxation stops, often at its first step in the second functional, once it is predicted to gain under 4 meV more in the first or 8 meV in the second, and that gain is counted. One that runs out of steps may have up to 50 meV left. The size correction (after Kumagai and Oba) uses a static permittivity of 15.8 to 15.9 by axis. Of two sites it is on the one that is lowest at a charge of +1, by 0.12 eV in PBEsol. Its other charges were started only there, and on another site its levels may differ.", "Only the nearest neighbours are listed, so longer bonds may be left out.", "A shallow level's depth isn't the hybrid's own, since the model takes its mass and permittivity from the study in r²SCAN.", "The remaining notes are on the crystal's structure and ground state.", "Without spin–orbit coupling, a narrow gap in r²SCAN+rVV10 of a compound of Sb, Te, Hg or Tl can be too wide as well as too narrow.", "With spin–orbit coupling a gap in r²SCAN+rVV10 is usually too narrow, so it needn't be nearer the real one than the gap without."], "structure": {"cell": {"a": 13.102, "b": 7.596, "c": 7.195}, "sites": [["Hg", "8b", 0.1584, 0.1696, 0], ["Be", "4a", 0, 0.3459, 0.494], ["Te", "4a", 0, 0.3686, 0.8377], ["Te", "8b", 0.1506, 0.1866, 0.391]], "relaxed_in": "r²SCAN+rVV10", "starting_structure": "a calculated one from the Open Quantum Materials Database"}, "values": {"host_band_gap_eV": 1.22, "stable_charges": [1, 0], "transition_levels": [{"charges": "+1/0", "above_valence_band_eV": 1.22, "below_conduction_band_eV": 0.0, "kind": "shallow donor"}]}, "ground_state": {"method": "r²SCAN+rVV10", "program": "our DFT code", "energy_above_hull_meV_per_atom": 13, "magnetic_order": "none"}, "notes_on_the_results": {"notes": ["VASP then ran HSE06 on three of the defect's structures and on the perfect cell, with the atoms held. Those are the states that were stable in r²SCAN or might become so, and the hybrid hasn't tested any other charge. The valence-band top is the perfect cell's highest level, moved by r²SCAN's step from its k-point to the true top, and the gap of 1.2 eV is HSE06's by our DFT code. These values leave out spin–orbit coupling, which narrows the ground state's gap by 0.25 eV.", "As the Fermi level rises through the gap, the defect's charge goes from +1 to 0. (+1/0) is shallow: no deeper state of its electron was found, and a hydrogen-like model with a calculated band mass of 0.1 free-electron masses binds it by under 0.01 eV. No negative state was found to be stable in the gap (though the crossing (+1/−1) lies only 0.26 eV inside the conduction band).", "Counting from the valence-band top, the study from r²SCAN+rVV10's energies, in the same gap, has (+1/0) shallow, under 0.01 eV from the conduction-band bottom by a hydrogen-like model.", "At a charge of +1, it has 1 Be at 2.44 Å and 3 Hg at 3.19 Å, where Te had 1 Be at 2.43 Å and 3 Hg at 2.83 Å.", "At a charge of −1 the extra electrons spread widely from each of the search's usual starting structures that settled in PBEsol, whose conduction band lies too low. So four distorted starting structures were relaxed again at a k-point where that band lies 0.36 eV higher. The lowest structure that kept those electrons localised was relaxed in r²SCAN+rVV10 at the usual k-point, and kept them there too."]}, "run_times": {"this_property": ["Our DFT code, r²SCAN single point, 2 runs (12 atoms): 13 s (36 k-points) and 36 s (120 k-points) on 4 vCPUs (AMD EPYC).", "Our DFT code, r²SCAN single point with band energies (12 atoms, 72 k-points, bands at 76 k-points): 22 s on 16 vCPUs (Intel Xeon).", "Our DFT code, r²SCAN single point with band energies, 2 runs (12 atoms, bands at 4 k-points): 16 s (64 k-points) and 22 s (72 k-points) on 4 vCPUs.", "Our DFT code, HSE06 single point with band energies (12 atoms, 48 k-points, bands at 1 k-point): 4.3 min on 16 vCPUs (AMD EPYC).", "Our DFT code, r²SCAN DFPT Γ-point phonons, permittivity and Born charges with their ground state (12 atoms, 72 k-points, further k-points of its own for the field's response): 1.9 min on 16 vCPUs (AMD EPYC).", "pydefect, finite-size charge corrections, 14 runs: 2 to 3 s each on 4 vCPUs (AMD EPYC), summing to 39 s.", "Its runs, timed or not, include those on the perfect crystal, and the semilocal search for the defect's structures."]}}